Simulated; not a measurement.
{"formula": "Ba3Hf2S7", "space_group": "I4/mmm", "property": "phonon spectrum", "method": {"name": "harmonic phonons by finite displacements in r²SCAN+rVV10", "program": "Our DFT code for the forces and phonopy 4.13 for the interpolation, with our own scripts for the force constants and sums", "known_error": "In our tests of r²SCAN, 11 of 136 crystals with a measured structure had an imaginary mode, and in 7 crystals whose lowest mode was at 20i to 73i cm⁻¹, VASP's lay within 9 cm⁻¹ of it."}, "notes": ["The force constants are from frozen waves at 4 distinct wavevectors, on a superlattice that is at least 9 Å across.", "The LO–TO splitting is from Born charges and ε∞ found by perturbation theory in our DFT code with r²SCAN.", "The optical frequencies at Γ are without the shift of the longitudinal modes.", "The zone's boundary is listed only where a wave doubles the cell.", "The dispersion's lines are in the reciprocal axes of the conventional cell, and run from Γ up to the wave that doubles the primitive cell. A point with * is interpolated, which is least sure for the lowest branches, and can make a real mode imaginary. At ζ = 0 the longitudinal modes have their shift for that direction. On a superlattice under 10 Å across, a low mode with * can be off by half or more, as one was in our test of HfVGe.", "A negative frequency is an imaginary one.", "Wavevectors q are in the reciprocal axes of the conventional cell.", "The values leave out spin–orbit coupling."], "caution": "Some of these results are doubtful; see the notes after them.", "values": {"has_imaginary_modes": true, "most_imaginary_frequency_cm-1": -56, "most_imaginary_at": "q = (1/2, 1/2, 0)", "highest_frequency_cm-1": 468, "optical_frequencies_at_gamma_cm-1": [37, 37, 46, 46, 64, 64, 68, 68, 77, 89, 89, 100, 105, 111, 117, 117, 117, 117, 123, 123, 134, 138, 138, 143, 147, 208, 293, 338, 356, 356, 356, 356, 387], "highest_longitudinal_frequency_at_gamma_cm-1": 421, "frequencies_at_zone_boundary_cm-1": {"q = (1/2, 1/2, 0)": [-56, -44, -30, 9, 48, 53, 54, 54, 61, 67, 70, 77, 84, 87, 102, 107, 116, 128, 131, 178, 178, 183, 183, 186, 186, 206, 206, 219, 225, 291, 296, 302, 340, 349, 463, 468], "q = (1/2, 0, 1/2)": [-18, 46, 48, 52, 54, 59, 59, 61, 61, 78, 80, 88, 96, 101, 108, 118, 124, 127, 141, 143, 147, 149, 163, 165, 168, 184, 202, 203, 222, 298, 306, 320, 353, 354, 441, 444], "q = (0, 0, 1)": [22, 22, 31, 31, 47, 47, 57, 65, 65, 67, 67, 67, 70, 98, 98, 106, 106, 107, 118, 118, 120, 120, 124, 133, 141, 141, 148, 205, 206, 337, 356, 356, 356, 356, 362, 393]}, "dispersion_cm-1": {"(ζ, 0, 0)": {"ζ = 0": [0, 0, 0, 37, 37, 46, 47, 64, 65, 68, 68, 77, 89, 100, 104, 105, 111, 117, 117, 117, 123, 123, 134, 138, 138, 143, 147, 206, 208, 293, 338, 356, 356, 356, 387, 421], "ζ = 1/2*": [-17, 46, 47, 53, 54, 59, 59, 61, 61, 78, 82, 90, 90, 101, 109, 118, 122, 132, 138, 143, 147, 148, 163, 165, 168, 184, 202, 203, 221, 298, 306, 320, 353, 354, 441, 444], "ζ = 1": [22, 22, 31, 31, 47, 47, 57, 65, 65, 67, 67, 67, 70, 98, 98, 106, 106, 107, 118, 118, 120, 120, 124, 133, 141, 141, 148, 205, 206, 337, 356, 356, 356, 356, 362, 393]}, "(ζ, ζ, 0)": {"ζ = 0": [0, 0, 0, 37, 37, 46, 47, 64, 65, 68, 68, 77, 89, 100, 104, 105, 111, 117, 117, 117, 123, 123, 134, 138, 138, 143, 147, 206, 208, 293, 338, 356, 356, 356, 387, 421], "ζ = 1/4*": [38, 47, 50, 53, 57, 58, 61, 72, 75, 83, 90, 91, 96, 97, 104, 104, 107, 110, 128, 136, 136, 138, 151, 165, 167, 188, 194, 208, 221, 290, 314, 318, 350, 353, 444, 444], "ζ = 1/2": [-56, -44, -30, 9, 48, 53, 54, 54, 61, 67, 70, 77, 84, 87, 102, 107, 116, 128, 131, 178, 178, 183, 183, 186, 186, 206, 206, 219, 225, 291, 296, 302, 340, 349, 463, 468]}, "(0, 0, ζ)": {"ζ = 0": [0, 0, 0, 37, 37, 46, 46, 64, 64, 68, 68, 77, 89, 89, 100, 105, 111, 117, 117, 117, 117, 123, 123, 134, 138, 138, 147, 204, 208, 338, 356, 356, 356, 356, 361, 394], "ζ = 1/2*": [14, 14, 32, 35, 35, 47, 47, 64, 64, 68, 68, 73, 88, 92, 92, 104, 113, 113, 118, 118, 120, 121, 121, 133, 140, 140, 147, 205, 207, 338, 356, 356, 356, 356, 362, 393], "ζ = 1": [22, 22, 31, 31, 47, 47, 57, 65, 65, 67, 67, 67, 70, 98, 98, 106, 106, 107, 118, 118, 120, 120, 124, 133, 141, 141, 148, 205, 206, 337, 356, 356, 356, 356, 362, 393]}}, "density_of_states": {"bin_width_cm-1": 25, "percent_of_modes": [0, 8, 16, 13, 13, 9, 7, 5, 7, 0, 0, 3, 4, 3, 4, 0, 1, 3, 2], "percent_imaginary": 1.4}, "mean_frequency_cm-1": null, "zero_point_energy_meV_per_atom": null, "vibrational_entropy_J_per_K_mol_atoms": null, "isochoric_heat_capacity_J_per_K_mol_atoms": null}, "structure": {"cell": {"a": 4.954, "c": 25.551}, "sites": [["Ba", "2a", 0, 0, 0], ["Ba", "4e", 0, 0, 0.1814], ["Hf", "4e", 0, 0, 0.4002], ["S", "2b", 0, 0, 0.5], ["S", "4e", 0, 0, 0.3024], ["S", "8g", 0, 0.5, 0.0958]], "relaxed_in": "r²SCAN+rVV10", "starting_structure": "a calculated one from the Alexandria database"}, "ground_state": {"method": "r²SCAN+rVV10", "program": "our DFT code", "energy_above_hull_meV_per_atom": 5, "magnetic_order": "none"}, "notes_on_the_results": {"notes": ["There are imaginary modes at 2 of the 4 wavevectors that were calculated. The lowest calculated mode is 56i cm⁻¹ at q = (1/2, 1/2, 0). It has 90% of its kinetic energy on S. S moves furthest. So the crystal would distort at 0 K, unless zero-point motion prevents it. Heat can make such a structure stable, which harmonic phonons can't show.", "The sums over the modes don't count as values, since they need every mode to be real. With every imaginary mode, which is 1.4% of all, taken as a real one of the same size, the sums over the zone give a mean frequency of 158 cm⁻¹, a zero-point energy of 29.5 meV per atom, and at 298 K an entropy of 38.5 and a heat capacity of 23.3 J/(K·mol of atoms). The lowest gap in the spectrum runs from 225 to 290 cm⁻¹.", "The remaining notes are on the crystal's structure and ground state.", "At its size, the gap in r²SCAN+rVV10 is typically 20 to 40% too narrow, by our tests, and can be under half the real one."]}, "run_times": {"this_property": ["Our DFT code, r²SCAN+rVV10 single point (12 atoms, 200 k-points): 22 s on 4 vCPUs (AMD EPYC).", "Our DFT code, r²SCAN+rVV10 single point, 37 runs: from 19 s (12 atoms, 200 k-points) to 52 s (24 atoms, 100 k-points) on 16 vCPUs, summing to 22 min.", "Our DFT code, r²SCAN DFPT permittivity and Born charges with their ground state (12 atoms, 100 k-points, further k-points of its own for the field's response): 45 s on 16 vCPUs (AMD EPYC).", "phonopy, phonon spectrum and thermal properties from given force constants (12 atoms): 2 s on 4 vCPUs (AMD EPYC).", "phonopy, phonon density of states from given force constants (12 atoms): 2 s on 4 vCPUs (AMD EPYC).", "phonopy, phonon dispersion from given force constants (12 atoms): 2 s on 4 vCPUs (AMD EPYC).", "Together these used 6.0 vCPU-hours."]}}